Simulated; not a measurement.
{"formula": "Y2ScPt2", "space_group": "P4/mbm", "property": "orbital make-up of the electronic states", "method": {"name": "r²SCAN, with Löwdin's projections of the states", "program": "our DFT code", "known_error": "In our tests on 61 crystals, our DFT code and VASP agreed within 0.05 eV on a centre and 1 point on a share nine times in ten, but another choice of orbitals often changes a share by 10 to 60% of itself, and typically moves a centre by 0.1 eV, or by 0.3 for an early metal's d and 0.7 for a metal's p."}, "notes": ["Our DFT code projects the states on free atoms' orbitals, made orthogonal by Löwdin's method, and our own script averages over energy, so counts and shares are approximate.", "A shell's centre is the mean energy of the middle 80% of its filled states, over all its element's atoms, and its marks are the means around their 10% and 90% points. Its count includes its share of the bonds, so a formally empty shell has one too.", "Energies are from the Fermi level, and states are counted down to −12 eV, or −17 for Y 4d and Sc 3d. A shell may have gaps between its marks, so its centre is a mean and needn't be a level. Weight in a distant band can pull a mark far out, and the centre too.", "Densities of states are of both spins, and are converged to about 5%, except beside narrow peaks and in dips. Those at the Fermi level are averaged over about 0.1 eV, so beside a steep edge they take in its tail.", "The rest of the states lies in shells that aren't named, such as most elements' outer s, or in no orbital, as between the atoms. Most metals' empty p shells aren't projected on, so their neighbours' counts and shares take in part of that weight.", "The d shells of Y and Sc are wide enough to take in part of the neighbours' states, so their weight in the filled states and at the Fermi level can be too high.", "These states are calculated without spin–orbit coupling, which would split Pt 5d."], "values": {"filled_shells": {"Y 4d": {"electrons_per_atom": 2.0, "centre_eV": -2.72, "lower_mark_eV": -4.9, "upper_mark_eV": -0.4}, "Sc 3d": {"electrons_per_atom": 1.7, "centre_eV": -1.99, "lower_mark_eV": -4.4, "upper_mark_eV": -0.2}, "Pt 5d": {"electrons_per_atom": 9.0, "centre_eV": -3.79, "lower_mark_eV": -4.6, "upper_mark_eV": -2.7}}, "states_at_the_fermi_level_per_eV_per_atom": 0.57, "mean_states_per_eV_per_atom_in_ranges_from_the_fermi_level": {"−1.5 to 0 eV": 0.47, "−0.3 to 0 eV": 0.57, "0 to 0.3 eV": 1.21, "0 to 1.5 eV": 1.16}, "shares_at_the_fermi_level_percent": {"Y 4d": 40, "Sc 3d": 29, "Pt 5d": 8, "the rest": 23}, "states_at_the_fermi_level_per_eV_per_atom_of_its_element": {"Y 4d": 0.58, "Sc 3d": 0.84, "Pt 5d": 0.11}}, "structure": {"cell": {"a": 7.402, "c": 4.106}, "sites": [["Y", "4g", 0.1654, 0.6654, 0], ["Sc", "2b", 0, 0, 0.5], ["Pt", "4h", 0.3595, 0.8595, 0.5]], "relaxed_in": "r²SCAN", "starting_structure": "a calculated one from the Alexandria database"}, "ground_state": {"method": "r²SCAN", "program": "our DFT code", "energy_above_hull_meV_per_atom": 56, "magnetic_order": "none"}, "notes_on_the_results": {"notes": ["Within 1.5 eV of the Fermi level the density of states, per eV and atom and averaged over about 0.1 eV, is highest (1.87) at +0.40 eV. It stays above half of that from +0.08 to +0.83 eV. Within 1.5 eV of the Fermi level it is lowest (0.20) at −1.20 eV."]}, "run_times": {"this_property": ["Our DFT code, r²SCAN single point with density of states (10 atoms, 225 k-points, 1,296-point k-mesh for the density of states): 17 s on 16 vCPUs (AMD EPYC)."]}}